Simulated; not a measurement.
{"formula": "La2Co2Si", "space_group": "R-3m", "property": "phonon-limited electrical resistivity", "method": {"name": "An attempt at harmonic phonons and their coupling to each spin's electrons by linear response in PBEsol, without spin–orbit coupling", "program": "dft", "known_error": "It leaves out magnons and disorder of the spins, and in our tests it gave 0.24 to 0.79 times the measured resistivities of seven magnets that are ordered at 300 K, and Fe's current a polarisation of 21%, against 77% measured in a film (arXiv:2412.20531)."}, "notes": ["It's in PBEsol since we don't run r²SCAN's linear response on magnets.", "The remaining notes are on the crystal's structure and ground state.", "r²SCAN puts the magnetic metals Cr, Fe and Co too low in energy beside many of their compounds, so one that has been made can seem unstable, most of all where that element is among its competing phases."], "caution": "The crystal's structure or ground state is in some doubt; see the notes after the results.", "structure": {"cell": {"a": 3.934, "c": 25.15}, "sites": [["La", "6c", 0, 0, 0.4251], ["Co", "6c", 0, 0, 0.311], ["Si", "3a", 0, 0, 0]], "relaxed_in": "r²SCAN+rVV10", "starting_structure": "a calculated one from the Alexandria database"}, "values": {"resistivity_300K_microohm_cm": null}, "ground_state": {"method": "r²SCAN+rVV10", "program": "dft", "energy_above_hull_meV_per_atom": 100, "magnetic_order": "antiferromagnetic", "kind_of_order_is_decided_in_this_method": false}, "notes_on_the_results": {"notes": ["No value is given. PBEsol loses its moments, so the response would be of another state than the ground state's. Either state may be the real one.", "The remaining notes are on the crystal's structure and ground state.", "The crystal's strongest bonds, judged by their lengths, formed layers before its relaxation, and now form a three-dimensional network.", "Learned potentials relaxed some other structures of this formula and put them higher, and DFT didn't calculate them, so one may still be lower.", "The magnetic order is undecided, since the lowest states are too close to rank with confidence. DFT often gives a metal weak moments that the real one lacks, so this one's may not be real."]}, "run_times": {"this_property": ["PBEsol single point, 3 runs (10 atoms): from 10 s (49 k-points, spin-polarised) to 40 s (400 k-points, spin-polarised) on 4 vCPUs (Intel Xeon), summing to 69 s.", "PBEsol relaxation (10 atoms, 200 k-points, 7 steps): 30 s on 4 vCPUs (Intel Xeon).", "Together these used 6.6 vCPU-minutes."]}}